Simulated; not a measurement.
{"formula": "BaHo2ZnO5", "space_group": "Pnma", "property": "relaxed structure and ground state", "method": {"name": "HSEsol", "program": "our DFT code", "in_general": "The crystal is relaxed with density functional theory in our DFT code, a plane-wave PAW code, using HSEsol, a hybrid of PBEsol with a quarter of exact exchange at short range, with spin. DFT starts from a learned potential's guess (PET-MAD or PET-OMat) where that lies near the starting structure, and from the starting structure too where the guess goes far. A few collinear magnetic orders are tried wherever a moment survives, and the relaxation keeps the starting symmetry unless such an order lowers it. All this is at 0 K, for perfectly ordered crystals, without zero-point energy, spin–orbit coupling, a Hubbard U or long-range dispersion forces. Here r²SCAN relaxes each crystal first and searches its magnetic orders. HSEsol then relaxes it again on a coarser k-mesh, and its energy is corrected to the usual mesh by the change that r²SCAN shows between the two. In HSE06, where we tested it, that leaves an error of about 2 meV per atom in an insulator, and up to 20 in a metal. Where both functionals give a crystal no moments and a gap of over 0.15 eV, and r²SCAN shows that the coarser mesh displaces its structure, that is corrected in the same way.", "caveats": ["Holding 4f in the core can leave false steps in formation energy against La and Lu, which keep it in the valence. We haven't measured them in HSEsol. A frozen 4f shell overstates the lanthanides' contraction. In our r²SCAN tests against measured cells, insulators' volumes were typically 2% too large with Pr or Nd and 1 to 2% too small with Dy to Tm, against 0.5% too large with Y, La or Lu.", "HSEsol keeps HSE06's screening length, which HSE06's authors chose partly by its agreement with 13 solids' measured band gaps, and this crystal may have been among them.", "Our PAW files hold the 4f electrons of Ho in the core, as those of a trivalent ion, so its 4f moments and levels are left out unless a method treats that shell by name."]}, "notes": ["Ho is calculated as trivalent, with its 4f electrons held in the core, so their moment and levels are left out. Its PAW file is pslibrary's, regenerated by Quantum ESPRESSO 7.5's atomic code with an added f projector that was set by agreement with VASP.", "Holding 4f in the core can leave false steps in formation energy against La and Lu, which keep it in the valence. We haven't measured them in HSEsol. A frozen 4f shell overstates the lanthanides' contraction. In our r²SCAN tests against measured cells, insulators' volumes were typically 2% too large with Pr or Nd and 1 to 2% too small with Dy to Tm, against 0.5% too large with Y, La or Lu."], "structure": {"cell": {"a": 12.149, "b": 5.624, "c": 6.968}, "sites": [["Ba", "4c", 0.1006, 0.25, 0.0774], ["Ho", "4c", 0.2079, 0.25, 0.6207], ["Ho", "4c", 0.4256, 0.25, 0.9005], ["Zn", "4c", 0.3495, 0.25, 0.3096], ["O", "4c", 0.3993, 0.25, 0.576], ["O", "8d", 0.0658, 0.502, 0.665], ["O", "8d", 0.2247, 0.0009, 0.3593]], "relaxed_in": "HSEsol", "starting_structure": "a measured one from the Crystallography Open Database", "before_relaxation": {"space_group": "Pnma", "cell": {"a": 12.348, "b": 5.714, "c": 7.074}, "sites": [["Ba", "4c", 0.0997, 0.25, 0.0765], ["Ho", "4c", 0.208, 0.25, 0.6201], ["Ho", "4c", 0.4256, 0.25, 0.8995], ["Zn", "4c", 0.3504, 0.25, 0.3099], ["O", "4c", 0.4029, 0.25, 0.577], ["O", "8d", 0.0719, 0.503, 0.6618], ["O", "8d", 0.2218, 0.004, 0.3447]]}}, "values": {"volume_Å3_per_atom": 13.22, "density_g_per_cm3": 8.55, "formation_energy_eV_per_atom": -3.12, "band_gap_eV": 4.65, "least_direct_gap_eV": 4.65, "magnetic_order_without_4f_moments": "none"}, "measured": ["Measured at an unlisted temperature: a = 12.348 Å, b = 5.714 Å and c = 7.074 Å (Nakamura et al., Journal of the Ceramic Society of Japan 126, 292, 2018; COD 1549363). The relaxed volume is 4.6% smaller. In the measured cell, the relaxed fractional coordinates put every atom within 0.12 Å of its measured place."], "notes_on_the_results": {"notes": ["Relaxed BaHo₂ZnO₅: space group Pnma, 36 atoms in the primitive cell, 13.22 Å³ per atom, 8.55 g/cm³", "Neighbours: Ba has 11 O at 2.67 to 3.23 Å and 1 Zn at 3.15 Å. Ho1 and Ho2 have 7 O at 2.25 to 2.35 Å and 1 Zn at 2.77 to 3.00 Å. Zn has 5 O (1 at 1.95, 2 at 2.00 and 2 at 2.09 Å) and 2 Ho at 2.77 and 3.00 Å [ZnO₅ square pyramid]. O1 has 1 Zn at 1.95 Å, 2 Ho at 2.28 and 2.35 Å and 3 Ba (1 at 2.67 and 2 at 2.81 Å). O2 and O3 have 1 Zn at 2.00 to 2.09 Å, 3 Ho at 2.25 to 2.33 Å and 2 Ba at 2.84 to 3.23 Å. The shortest Ho–Ho distance is 3.29 Å, Ba–Ho 3.44 Å and Ba–Ba 3.88 Å.", "Formation energy: −3.120 eV per atom, from bcc Ba (space group Im-3m), hcp Ho (space group P6_3/mmc, with weak ferromagnetic 5d moments in HSEsol), hcp Zn (space group P6_3/mmc) and O₂ molecules.", "Magnetism: no moments. Ho's 4f moment is left out, since its 4f electrons are held in the core.", "r²SCAN had relaxed the crystal to 13.61 Å³ per atom.", "Band gap (HSEsol): 4.65 eV, direct, at Γ. On this structure r²SCAN's gap is 3.69 eV, and direct."]}, "run_times": {"this_calculation": ["The learned potential PET-OMat, first guess at the structure, which DFT may not use (36 atoms): 9 s on 4 vCPUs (AMD EPYC).", "Our DFT code, r²SCAN single point, 3 runs (36 atoms): from 11 s (24 k-points, spin-polarised) to 14 s (80 k-points) on 16 vCPUs (AMD EPYC), summing to 37 s.", "Our DFT code, r²SCAN single point (36 atoms, 8 k-points): 12 s on 4 vCPUs (AMD EPYC).", "Our DFT code, r²SCAN relaxation (36 atoms, 24 k-points, 5 steps): 10 s on 16 vCPUs (AMD EPYC).", "Our DFT code, HSEsol relaxation (36 atoms, 8 k-points, 6 steps): 15 min on 16 vCPUs (Intel Xeon).", "Our DFT code, r²SCAN single point with band energies (36 atoms, 24 k-points, bands at 60 k-points): 18 s on 16 vCPUs (AMD EPYC).", "Our DFT code, r²SCAN single point with band energies (36 atoms, 24 k-points, bands at 4 k-points): 21 s on 4 vCPUs (AMD EPYC).", "Our DFT code, HSEsol single point with band energies (36 atoms, 18 k-points, bands at 1 k-point): 2.2 min on 16 vCPUs (AMD EPYC).", "Together these used 5.0 vCPU-hours."]}}